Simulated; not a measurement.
{"formula": "AlSnO(BO3)", "space_group": "Pnma", "property": "relaxed structure and formation energy", "method": {"name": "r²SCAN", "program": "dft", "known_error": "On oxides and halides in our tests, it missed measured formation enthalpies by 0.07 eV per atom and volumes by 1% on average. Its competing phases and elements may have used one too. Put on one zero, their energies agreed within 0.13 meV per atom in nine of ten, but about one magnetic run in fifty ended in another state."}, "notes": ["A learned potential took the relaxation's first steps, and DFT finished it. No distortion of lower symmetry was looked for, except any that an order of spins or orbitals brings, so the crystal may be unstable against one.", "The values with spin–orbit coupling rest on a further run, with no atom moved. All the others leave it out.", "The hull is built from a list of measured and predicted phases of these elements, in the same method. Most of those were relaxed by a learned potential and then loosely by DFT, which in a few left the potential's cell as it was.", "A label such as O1 counts that element's sites, in the structure's order.", "Our list of phases has no other structure of this formula, so none was compared.", "The gap in r²SCAN is typically 20 to 30% too narrow, by our tests."], "values": {"formation_energy_eV_per_atom": -2.542, "energy_above_hull_meV_per_atom": 0, "cohesive_energy_eV_per_atom": 6.03, "band_gap_eV": 3.13, "gap_is_direct": true, "least_direct_gap_eV": 3.13, "density_g_per_cm3": 4.6, "volume_Å3_per_atom": 11.37, "magnetic_order": "none", "formation_energy_with_spin_orbit_eV_per_atom": -2.539, "band_gap_with_spin_orbit_eV": 3.11, "least_direct_gap_with_spin_orbit_eV": 3.11, "dimensions_of_bonding": 3, "is_polar": false, "nearest_neighbours_Å": {"B–O": 1.37, "Al–O": 1.84, "Sn–O": 2.17}, "neighbours": {"Al": "6 O (2 at 1.84, 2 at 1.92 and 2 at 1.97 Å) [AlO₆ octahedron, angles 82 to 98°]", "Sn": "4 O (2 at 2.17, 1 at 2.23 and 1 at 2.34 Å) [SnO₄, all to one side, with angles of 70, 79, 100 and 130°]", "B": "3 O (1 at 1.37 and 2 at 1.38 Å)", "O1": "1 B at 1.37 Å and 2 Al at 1.97 Å", "O2": "2 Al at 1.84 Å (101° apart) and 2 Sn at 2.23 and 2.34 Å", "O3": "1 B at 1.38 Å, 1 Al at 1.92 Å (B–O–Al 128°) and 1 Sn at 2.17 Å"}, "shortest_distances_of_other_pairs_Å": {"Al–Al": 2.84, "Al–Sn": 3.21, "Sn–Sn": 3.81}, "lowest_mixture_of_other_formulas": [{"formula": "Al8O5(BO4)(BO3)3", "space_group": "C2/m", "share_of_atoms": 0.536, "formation_energy_eV_per_atom": -3.087}, {"formula": "Sn3B4O9", "space_group": "P2_1/c", "share_of_atoms": 0.286, "formation_energy_eV_per_atom": -2.142, "structure_is_from": "OQMD"}, {"formula": "SnO2", "space_group": "P4_2/mnm", "share_of_atoms": 0.134, "formation_energy_eV_per_atom": -1.869, "structure_is_from": "the Materials Project"}, {"formula": "Sn", "share_of_atoms": 0.045}], "energy_above_that_mixture_meV_per_atom": -26}, "measured": ["Measured: band gap 3.73 eV (powder, UV/Vis diffuse reflectance).", "Measured: band gap 3.69 eV (powder, UV/Vis diffuse reflectance)."], "structure": {"cell": {"a": 7.226, "b": 5.69, "c": 7.746}, "sites": [["Al", "4a", 0, 0, 0], ["Sn", "4c", 0.0933, 0.25, 0.3618], ["B", "4c", 0.2743, 0.25, 0.7646], ["O", "4c", 0.1572, 0.25, 0.9034], ["O", "4c", 0.4009, 0.25, 0.3808], ["O", "8d", 0.1637, 0.5419, 0.1928]], "relaxed_in": "r²SCAN", "before_relaxation": {"source": "a guess, made by putting other elements into another crystal's structure, and relaxing or resizing it with learned potentials", "space_group": "Pnma", "cell": {"a": 7.272, "b": 5.694, "c": 7.729}, "sites": [["Al", "4a", 0, 0, 0], ["Sn", "4c", 0.0944, 0.25, 0.3643], ["B", "4c", 0.2768, 0.25, 0.7672], ["O", "4c", 0.1586, 0.25, 0.905], ["O", "4c", 0.3996, 0.25, 0.3823], ["O", "8d", 0.1602, 0.5425, 0.1957]]}}, "notes_on_the_results": {"notes": ["Through its 6 O, Al shares edges with 2 Al and 2 Sn, and corners with 2 Sn and 4 B. Through its 4 O, Sn shares edges with 2 Al, and corners with 2 Al, 2 Sn (Sn–O–Sn 123°) and 2 B. Through its 3 O, B shares corners with 4 Al and 2 Sn.", "The formation energy is relative to fcc Al, grey Sn, α-rhombohedral B and O₂ molecules.", "The relaxed crystal is itself among the listed phases, one built by analogy with a form of PbAlBO₄.", "No moments survive from a start with parallel spins.", "The band gap is direct, at Γ."]}, "run_times": {"relaxation_and_ground_state": ["The learned potential PET-MAD, first guess at the structure, which DFT may not use (28 atoms): 12 s on 4 vCPUs (AMD EPYC).", "r²SCAN single point, 2 runs (28 atoms): 11 s (24 k-points) and 23 s (36 k-points, spin-polarised) on 4 vCPUs (AMD EPYC).", "r²SCAN single point (28 atoms, 120 k-points): 9 s on 16 vCPUs (AMD EPYC).", "r²SCAN relaxation (28 atoms, 36 k-points, 7 steps): 11 s on 16 vCPUs (AMD EPYC).", "r²SCAN single point with band energies (28 atoms, 36 k-points, bands at 55 k-points): 10 s on 16 vCPUs (AMD EPYC).", "r²SCAN single point with band energies (28 atoms, 36 k-points, bands at 4 k-points): 13 s on 4 vCPUs (AMD EPYC).", "r²SCAN+SOC single point with band energies (28 atoms, 24 k-points, bands at 13 k-points): 17 s on 16 vCPUs (AMD EPYC).", "Together these used 16 vCPU-minutes."]}}